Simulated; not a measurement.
{"formula": "SbSeBr", "space_group": "Pnma", "property": "electric field gradients and quadrupole couplings", "method": {"name": "r²SCAN+rVV10", "program": "dft", "known_error": "In our tests on 74 crystals, 83 quadrupole couplings of various elements lay typically 10% from the measured ones, and within 25% four times in five, though small ones can be far off."}, "notes": ["The gradients are for atoms at rest. Vzz is the tensor's principal value of largest size. A coupling is the size of eQVzz/h, for the isotope's tabulated quadrupole moment Q (Stone, IAEA, INDC(NDS)-0833, 2021).", "Spin–orbit coupling is left out, which can move the gradients at and beside Sb. In our tests it moved some heavy elements' by next to nothing, and Bi's in Bi₂Se₃ by over half.", "The remaining notes are on the crystal's structure and ground state.", "The gap in r²SCAN+rVV10 is typically 20 to 30% too narrow, by our tests."], "caution": "The crystal's structure or ground state is in some doubt; see the notes after the results.", "values": {"sites": {"Sb": {"Vzz_1e21_V_per_m2": -18.5, "asymmetry": 0.17, "isotope": "121Sb", "quadrupole_coupling_size_MHz": 243, "highest_NQR_line_MHz": 72.3}, "Se": {"Vzz_1e21_V_per_m2": 10.7, "asymmetry": 0.69}, "Br": {"Vzz_1e21_V_per_m2": -18.7, "asymmetry": 0.48, "Vzz_axis": "at 84° to its shortest bond (to Sb)", "isotope": "79Br", "quadrupole_coupling_size_MHz": 140, "highest_NQR_line_MHz": 72.5}}}, "structure": {"cell": {"a": 9.239, "b": 4.05, "c": 9.404}, "sites": [["Sb", "4c", 0.1615, 0.25, 0.0836], ["Se", "4c", 0.0293, 0.25, 0.8351], ["Br", "4c", 0.1591, 0.25, 0.439]], "relaxed_in": "r²SCAN+rVV10", "starting_structure": "a calculated one from the Open Quantum Materials Database"}, "ground_state": {"method": "r²SCAN+rVV10", "program": "dft", "energy_above_hull_meV_per_atom": 10, "magnetic_order": "none"}, "notes_on_the_results": {"notes": ["By Löwdin's projections, Br's p orbital along the axis of Vzz holds 1.91 electrons, and the two across it 1.73 each on average. These counts move charge from anions to cations, so they compare only between sites with like neighbours, and to about 0.03 electron. In our tests an imbalance of under 0.2 electron followed the gradient poorly.", "The remaining notes are on the crystal's structure and ground state.", "The crystal lies 10 meV per atom above another structure of this formula, one from the Materials Project in space group Pnma too but with its atoms arranged differently."]}, "run_times": {"this_property": ["r²SCAN+rVV10 single point with electric field gradients (12 atoms, 108 k-points): 28 s on 4 vCPUs (Intel Xeon).", "r²SCAN+rVV10 single point (12 atoms, 108 k-points): 65 s on 4 vCPUs (Intel Xeon).", "Together these used 6.2 vCPU-minutes."]}}